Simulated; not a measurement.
{"formula": "NaLaEuF6", "space_group": "P3", "property": "magnetic ordering temperature, exchange couplings and magnons", "method": {"name": "r²SCAN+U (U = 5.4 eV on Eu) linear response, with a classical Monte Carlo", "program": "The DFT code and UppASD 6.0.2", "known_error": "It gave 0.5 to 2.9 times the measured one, and came within a quarter for none."}, "notes": ["These values belong to the calculated collinear order, which may well not be the real one, and another order would have others.", "The spins are turned slightly, with all the electrons free to relax, and the energy is mapped on E = −Σ J e·e over pairs of unit vectors, so a positive J favours parallel spins.", "The magnons are from linear spin-wave theory without anisotropy.", "The Curie–Weiss temperature is much rougher than an ordering temperature, and can have the wrong sign where couplings compete.", "A coupling's neighbours are the number of such pairs that an atom of its first site has, on average.", "With the same couplings, quantum spins S would have mean-field and Curie–Weiss temperatures (S + 1)/S times as large as these classical ones.", "The model leaves out the spins' dipolar energy, which matters where they order at a few kelvin.", "With a U the couplings and magnons may still be too strong. Classical spins order too low, which can hide that in the temperature.", "The remaining notes are on the crystal's structure and ground state.", "r²SCAN can make the volume of a compound of divalent Eu 5% too small.", "r²SCAN puts europium's filled 4f states too high, so the real gap may be much wider than r²SCAN's.", "r²SCAN can choose the wrong magnetic order, or give one to a crystal that really has none."], "caution": "The crystal's structure or ground state is in some doubt; see the notes after the results.", "values": {"curie_temperature_K": 0.46, "mean_field_temperature_K": 0.66, "curie_weiss_temperature_K": 0.66, "model_keeps_the_order": true, "magnon_bandwidth_meV": 0.085, "spin_wave_stiffness_meV_Å2": 0.2, "exchange_stiffness_pJ_per_m": 0.0, "mean_spins_with_what_they_induce_μB": {"Eu": 7.0}, "chief_couplings": [{"pair": "Eu–Eu", "distance_Å": 3.85, "neighbours": 2, "J_meV": 0.05}, {"pair": "Eu–Eu", "distance_Å": 6.18, "neighbours": 6, "J_meV": 0.01}]}, "structure": {"cell": {"a": 6.177, "c": 3.846}, "sites": [["Na", "1a", 0, 0, 0], ["La", "1b", "1/3", "2/3", 0.2826], ["Eu", "1c", "2/3", "1/3", 0.7649], ["F", "3d", 0.094, 0.3908, 0.7809], ["F", "3d", 0.3766, 0.2996, 0.2666]], "relaxed_in": "r²SCAN", "starting_structure": "a guess, made by putting other elements into another crystal's structure, and relaxing or resizing it with learned potentials"}, "ground_state": {"method": "r²SCAN", "program": "dft", "energy_above_hull_meV_per_atom": 0, "magnetic_order": "ferromagnetic", "kind_of_order_is_decided_in_this_method": false}, "notes_on_the_results": {"notes": ["Europium's couplings are weak, so they can be sensitive to the PAW data, to the U, and to the orbitals on which that acts, which here are orthogonalised pseudo-atomic ones.", "In this calculation it is an insulator.", "All of one atom's couplings add up to: Eu +0.17 meV. The model fades them out between 7 and 14 Å, and each sum is of the faded ones, though the chief couplings are given whole.", "In the model this order is stable against every small turn, so no spiral, canting or other order lies lower.", "The response is on a k-mesh of 162 points, with a smearing of 0.05 eV.", "The remaining notes are on the crystal's structure and ground state.", "The magnetic order is undecided, since the lowest states are too close to rank with confidence."]}, "run_times": {"this_property": ["r²SCAN+U single point (9 atoms, 144 k-points, spin-polarised, light settings): 25 s on 4 vCPUs (Intel Xeon).", "r²SCAN+U single point with exchange couplings (9 atoms, 162 k-points, spin-polarised): 5.1 min on 4 vCPUs (Intel Xeon).", "UppASD, classical Heisenberg Monte Carlo temperature scan with the model's ground state and spin waves (1 spin and 48 couplings per cell, supercells of some thousands of spins): 80 s on 2 vCPUs (AMD EPYC).", "Together these used 25 vCPU-minutes."]}}